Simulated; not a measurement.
{"formula": "LaIr6Ge6", "space_group": "P6/mmm", "property": "Mössbauer parameters", "of": {"nucleus": "193Ir"}, "method": {"name": "r²SCAN", "program": "dft", "known_error": "These runs use's own PAW data, which differ from the ground state's."}, "notes": ["Spin–orbit coupling is left out, which can move the gradients at and beside Ir. In our tests it moved some heavy elements' by next to nothing, and Bi's in Bi₂Se₃ by over half."], "values": {"sites": {"Ir": {"isomer_shift_mm_per_s": -1.01, "quadrupole_splitting_mm_per_s": 1.01, "Vzz_1e21_V_per_m2": 6.56, "asymmetry": 0.08, "Vzz_axis": "along c"}}}, "structure": {"cell": {"a": 5.56, "c": 7.959}, "sites": [["La", "1a", 0, 0, 0], ["Ir", "6i", 0.5, 0, 0.2544], ["Ge", "2c", "1/3", "2/3", 0], ["Ge", "2d", "1/3", "2/3", 0.5], ["Ge", "2e", 0, 0, 0.3472]], "relaxed_in": "r²SCAN", "starting_structure": "a guess, made by putting other elements into a known structure and scaling its cell"}, "ground_state": {"method": "r²SCAN", "program": "dft", "energy_above_hull_meV_per_atom": 203, "magnetic_order": "none"}, "notes_on_the_results": {"notes": ["The parameters are for atoms at rest. Velocities are for the γ ray of 73 keV. The splitting has the sign of eQVzz, for the ground level's tabulated quadrupole moment Q of +751 mb (Stone, IAEA, INDC(NDS)-0833, 2021).", "At Ir, a coarser mesh of k-points changes the quadrupole splitting by 0.07 mm/s.", "By Löwdin's projections in the DFT code, Ir's d orbitals hold 8.08 electrons, and dxy + dx²−y² − (dxz + dyz)/2 − dz² is −0.09, with z along the axis of Vzz. These counts move charge from anions to cations, so they compare only between sites with like neighbours, and to about 0.03 electron. A positive imbalance makes Vzz more positive, but uneven p orbitals, which aren't counted, often outweigh it.", "The isomer shift is against Ir metal, from the density at the nucleus by a straight line that is fitted to the measured shifts of 7 sites. So few sites make the known error itself unsure, and five of them are complex ions, which we calculated in salts of our own choice.", "The remaining notes are on the crystal's structure and ground state.", "Spin–orbit coupling takes the ground state's density of states at the Fermi level from 0.24 to 0.30 per eV per atom."]}, "run_times": {"this_property": ["r²SCAN single point with electric field gradients (13 atoms, 1,152 k-points): 51 s on 4 vCPUs (Intel Xeon).", "r²SCAN single point with electric field gradients on a coarser k-mesh as a check (13 atoms, 567 k-points): 26 s on 4 vCPUs (Intel Xeon).", "r²SCAN single point (13 atoms, 567 k-points): 21 s on 4 vCPUs (AMD EPYC).", "Together these used 6.5 vCPU-minutes."]}}